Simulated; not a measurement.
{"formula": "Li3Y(BO3)2", "space_group": "P2_1/c", "property": "refractive index and optical absorption", "method": {"name": "r²SCAN by independent particles, moved to HSE06's gap, without excitons, local fields, phonons or spin–orbit coupling", "program": "dft", "known_error": "In our tests on 54 crystals with direct gaps over 1.2 eV, it missed the refractive index measured below the gap by 3% on average, while Abbe numbers were about a quarter too high, and absorption near the edge was often only half the measured."}, "notes": ["The onsets share the error of HSE06's gap. In our tests on 19 crystals other than halides to which it gave over 6 eV, HSE06 missed the measured gap, mostly an edge of absorption, by 0.65 eV on average, and was usually too narrow.", "The remaining notes are on the crystal's structure and ground state.", "The gap in r²SCAN is typically 20 to 30% too narrow, by our tests."], "values": {"refractive_index_at_long_wavelengths": 1.65, "electronic_permittivity": 2.72, "refractive_index_at_589_nm": 1.66, "refractive_index_at_589_nm_by_polarisation": {"along b": 1.64, "at 48° from c": 1.67, "at 22° from a": 1.68}, "birefringence_at_long_wavelengths": 0.047, "birefringence_at_589_nm": 0.048, "abbe_number": 65, "onset_of_direct_absorption_at_1_per_μm_eV": 7.63, "onset_above_band_gap_eV": 0.65, "onset_of_direct_absorption_at_10_per_μm_eV": 8.18, "direct_absorption_at_589_nm_per_μm": 0, "efficiency_of_an_ideal_solar_cell_0.5_μm_thick_by_direct_absorption_percent": 0.0}, "structure": {"cell": {"a": 8.618, "b": 6.38, "c": 9.989, "beta": 116.78}, "sites": [["Li", "4e", 0.1027, 0.2452, 0.4791], ["Li", "4e", 0.2065, 0.56, 0.1666], ["Li", "4e", 0.3356, 0.7209, 0.5403], ["Y", "4e", 0.3186, 0.0268, 0.3008], ["B", "4e", 0.0401, 0.6621, 0.8208], ["B", "4e", 0.4457, 0.1708, 0.1075], ["O", "4e", 0.0927, 0.7084, 0.7119], ["O", "4e", 0.121, 0.2107, 0.6921], ["O", "4e", 0.1629, 0.5573, 0.9467], ["O", "4e", 0.2941, 0.0612, 0.0604], ["O", "4e", 0.4431, 0.6781, 0.2405], ["O", "4e", 0.4889, 0.2123, 0.5142]], "relaxed_in": "r²SCAN", "starting_structure": "a calculated one from the Materials Cloud three-dimensional crystals database, as copied in the data set Massive Atomic Diversity"}, "ground_state": {"method": "r²SCAN", "program": "dft", "energy_above_hull_meV_per_atom": 0, "magnetic_order": "none"}, "notes_on_the_results": {"notes": ["Every transition is moved up by 1.15 eV, which makes the least direct gap 7.08 eV, as in HSE06. The band gap in HSE06 is 6.98 eV, and without phonons nothing is absorbed between the two.", "The transition across r²SCAN's least direct gap, at Γ, is forbidden or nearly so: its Kane energy 2|p|²/m is under 0.01 eV. The first transition at that point whose mean Kane energy is 1 eV or more lies 0.73 eV higher.", "Direct absorption that is under 1 per μm, but can still matter in a thick piece, begins at the least direct gap of 7.08 eV.", "Some polarisation reaches 1 per μm at 7.44 eV, and at 7.72 eV all of them do, a spread of 0.29 eV. The first polarisation lies perpendicular to the ab plane and the last at 22° from a, 66° apart.", "Up to 14 eV, the mean ε₂, smoothed, has a peak of 4.1 at 10.2 eV."]}, "run_times": {"this_property": ["HSE06 single point with band energies (48 atoms, 18 k-points, bands at 6 k-points): 49 s on 16 vCPUs (AMD EPYC).", "r²SCAN single point with independent-particle optics, 2 runs (48 atoms, 36 k-points): 25 s (1 k-point for the optics, 105 empty bands) and 6.9 min (145 empty bands) on 16 vCPUs (AMD EPYC).", "Together these used 2.2 vCPU-hours."]}}